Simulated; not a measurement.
{"formula": "CoMn2Te4", "space_group": "Fd-3m", "property": "magnetocrystalline anisotropy and orbital moments", "method": {"name": "r²SCAN with spin–orbit coupling, by second variation with a local stand-in for r²SCAN's exchange–correlation kernel in the spins' response", "program": "dft", "known_error": "We haven't tested its orbital moments against measurements."}, "notes": ["In the calculated order, spins are parallel out to 4.00 Å, and opposed in all of the Co–Mn pairs at 4.69 Å and in none of the Co–Co pairs at 4.90 Å. The real crystal's pattern can be another.", "Orbital moments are means over a site's atoms, within atomic spheres, in second variation, and positive where parallel to the atom's spin.", "The finest k-mesh has 125 points, with 197 empty bands and a smearing of 0.1 eV.", "The remaining notes are on the crystal's structure and ground state.", "r²SCAN can give a metal moments that are too large, or that the real one lacks, and can choose the wrong order."], "caution": "The crystal's structure or ground state is in some doubt; see the notes after the results.", "values": {"anisotropy_constant_MJ_per_m3": null, "spin_magnetisation_T": 0.34, "orbital_moments_μB": {"spins along a": {"Co": 0.163, "Mn": 0.039, "Te": 0.009}}}, "structure": {"origin_choice": 2, "cell": {"a": 11.319}, "sites": [["Co", "8a", 0.125, 0.125, 0.125], ["Mn", "16d", 0.5, 0.5, 0.5], ["Te", "32e", 0.2541, 0.2541, 0.2541]], "relaxed_in": "r²SCAN", "starting_structure": "a calculated one from the Open Quantum Materials Database"}, "ground_state": {"method": "r²SCAN", "program": "dft", "energy_above_hull_meV_per_atom": 78, "magnetic_order": "ferrimagnetic"}, "notes_on_the_results": {"notes": ["Spin–orbit coupling is added to the collinear state by second variation. In r²SCAN the spin moments within atomic spheres are Co −2.10, Mn 4.01, Te −0.12 μB.", "The crystal and its order are cubic, so to second order in the coupling no direction is favoured. The fourth-order constant that is left isn't calculated. In a metal it is usually some hundredths of a MJ/m³, but can be much more where an atom has a large orbital moment.", "The remaining notes are on the crystal's structure and ground state.", "The Co and Mn ions lie on a symmetry axis and, by a rough count from the net moment, may have their d level partly filled, and no run started from a Jahn–Teller distortion that alternates from ion to ion. So r²SCAN could have missed a gap that needs such a distortion, or an order of the orbitals or charges."]}, "run_times": {"this_property": ["r²SCAN single point with force-theorem magnetic anisotropy (14 atoms, 5×5×5 k-mesh, spin-polarised): 3.9 min on 4 vCPUs (Intel Xeon)."]}}